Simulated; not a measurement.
{"formula": "NiIrO4", "space_group": "I4_1md", "property": "band gap", "method": {"name": "HSE06, without phonons or spin–orbit coupling", "program": "dft", "known_error": "In our tests HSE06 left no gap in two magnets that are measured to have one of about 1 eV or more."}, "notes": ["The calculation keeps the crystal's symmetry, so it could miss a gap that needs orbitals or charges to order, or atoms to pair.", "Spin–orbit coupling, which is left out, can open a gap in a partly filled 4d or 5d shell.", "An atomic sphere holds only a third to three quarters of a 4d or 5d ion's spin.", "The remaining notes are on the crystal's structure and ground state.", "r²SCAN+U can choose the wrong magnetic order, or give one to a crystal that really has none."], "caution": "The crystal's structure or ground state is in some doubt; see the notes after the results.", "structure": {"cell": {"a": 6.277, "c": 6.155}, "sites": [["Ni", "4a", 0, 0, 0], ["Ir", "4a", 0, 0, 0.4867], ["O", "8b", 0, 0.1966, 0.2486], ["O", "8b", 0, 0.1964, 0.736]], "relaxed_in": "r²SCAN+U (U = 2.4 eV on Ni)", "starting_structure": "a calculated one from the Alexandria database"}, "values": {"band_gap_eV": 0.0, "sizes_of_the_largest_moments_within_atomic_spheres_μB": {"Ni": 1.31, "Ir": 0.17, "O": 0.14}}, "ground_state": {"method": "r²SCAN+U", "program": "dft", "energy_above_hull_meV_per_atom": 14, "band_gap_eV": 0.0, "band_gap_with_spin_orbit_eV": 0.0, "magnetic_order": "ferromagnetic"}, "notes_on_the_results": {"notes": ["Neither spin has a gap at the Fermi level in HSE06.", "The remaining notes are on the crystal's structure and ground state.", "The crystal lies 14 meV per atom above another structure of this formula, one from OQMD in space group Cmmm.", "The crystal comes out as a metal with its U, which suits insulators: a U favours moments, and an order of charges or orbitals that would open a gap can be missed."]}, "run_times": {"this_property": ["HSE06 single point with band energies, 2 runs (12 atoms, 5×5×5 k-mesh, bands at 9 k-points, spin-polarised): 4.3 to 4.5 min each on 16 vCPUs (AMD EPYC).", "PBEsol+U single point, 2 runs (12 atoms, 3×3×3 k-mesh, spin-polarised): 7 s each on 4 vCPUs (AMD EPYC).", "PBEsol+U search for the lowest filling of the orbitals (12 atoms, 3×3×3 k-mesh, spin-polarised, light settings): 21 s on 4 vCPUs (AMD EPYC).", "Together these used 2.4 vCPU-hours."]}}